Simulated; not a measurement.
{"formula": "Cu2P2O7", "space_group": "C2/m", "property": "Bader charges", "method": {"name": "r²SCAN+U (U = 3 eV on Cu), with Bader's analysis of the density", "program": "our DFT code", "known_error": "In our tests on over 100 crystals, our DFT code's and VASP's mean charges of an element differed by 0.01 e in the median, and by about 0.3 e at most, in perchlorates, where our DFT code's match a calculation with all the electrons."}, "notes": ["Sites are numbered by element in the order of the structure's list, and are given only where an element's atoms differ by 0.05 e or more.", "A Bader charge is not an oxidation state: in a salt it's usually smaller, and in an alloy it also counts how the atoms share the space.", "Our own script averages the atoms' charges, and gives any maximum of the density on a bond between two like atoms of a non-metal or metalloid to those atoms.", "The remaining notes are on the crystal's structure and ground state.", "In our tests on ten oxides and oxychlorides of divalent Cu, the gap in r²SCAN with a U missed measured ones by 0.4 eV on average, and was from 1.0 too narrow to 0.4 too wide.", "r²SCAN+U can choose the wrong magnetic order, or give one to a crystal that really has none."], "values": {"mean_charges_e": {"Cu": 1.35, "P": 3.91, "O": -1.5}, "charges_of_unlike_sites_e": {"O1": -1.64, "O2": -1.46, "O3": -1.49}, "mean_basin_volumes_Å3": {"Cu": 10.0, "P": 2.7, "O": 13.6}}, "structure": {"cell": {"a": 6.893, "b": 8.129, "c": 4.571, "beta": 109.56}, "sites": [["Cu", "4g", 0, 0.3119, 0], ["P", "4i", 0.2008, 0, 0.4081], ["O", "2c", 0, 0, 0.5], ["O", "4i", 0.3794, 0, 0.7209], ["O", "8j", 0.204, 0.1549, 0.2269]], "relaxed_in": "r²SCAN+U (U = 3 eV on Cu)", "starting_structure": "a calculated one from the Materials Project"}, "ground_state": {"method": "r²SCAN+U", "program": "our DFT code", "energy_above_hull_meV_per_atom": 0, "magnetic_order": "antiferromagnetic"}, "notes_on_the_results": {"notes": ["The remaining notes are on the crystal's structure and ground state.", "The crystal's relaxation began in space group C2 with 11 atoms in the primitive cell, and ended within 0.03 Å of the higher symmetry of space group C2/m."]}, "run_times": {"this_property": ["Our DFT code, r²SCAN+U single point with Bader charges (22 atoms, 180 k-points, spin-polarised): 41 s on 16 vCPUs (AMD EPYC)."]}}